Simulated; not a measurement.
{"series": "CH2C(CH2)C(CH2)CH2*, on the clean faces of conductors", "what_changes": "the face", "about": "These values are gathered from the members' own records, and the series may have further members that aren't given here. A pair of members is compared in the methods that have both. The methods disagree on it if two put it in opposite orders, each by more than any stated margin, and it's otherwise too close to tell if one is within that margin. Signs are counted likewise. A percentage is null where the mean size is within the margin. Agreement between methods doesn't show that they're right.", "quantities": [{"quantity": "the energy of 6 CH4(g) → CH2C(CH2)C(CH2)CH2* + 8 H2(g), in eV", "methods_and_checks": ["Plane-wave PAW DFT. rev-vdW-DF2 made the structures and vibrations, from starts that learned potentials proposed, and r²SCAN+rVV10, optB88-vdW and RPBE are single points on those structures. optB88-vdW is close kin to rev-vdW-DF2, so their agreement shows little, and RPBE has no dispersion, so it binds large fragments too weakly. A star marks what is adsorbed. Each fragment is alone in its cell on a clean face, where a film that grows is crowded and rough. Energies are electronic, with no zero-point energy unless they say so. Against 9 binding energies of H, O and small molecules on Ru, Rh and Ir, derived from measurements, the mean absolute error was 0.33 eV (29% of the mean size) in rev-vdW-DF2, 0.49 (43%) in r²SCAN+rVV10, 0.33 (29%) in optB88-vdW and 0.29 (25%) in RPBE. In rev-vdW-DF2, all of them were too strong. RPBE's error is mostly that of NH₃ and two alkanes, which it binds too weakly or not at all. In rev-vdW-DF2, 7 differences between them of over 0.2 eV (0.61 on average) were 25% off, and 100% had the right sign. So rev-vdW-DF2 missed our pass mark (0.2 eV and 25%, with differences under 50% off and 85% right in sign). Trends between faces are barely tested. No measured case had a halogen, a precursor or a large ligand, or was on Mo or a compound."], "members": [{"member": "CsCl-type RuSi(110)", "rev-vdW-DF2": 5.8, "r²SCAN+rVV10": 6.58, "optB88-vdW": 5.85, "RPBE": 8.17}, {"member": "RuAl(100)", "rev-vdW-DF2": 4.34, "r²SCAN+rVV10": 5.24, "optB88-vdW": 4.17, "RPBE": 6.16}], "agreement": {"margin": 0.05, "all methods but RPBE": {"on_each_member's_sign": {"agree": 2, "disagree": 0}, "on_each_pair's_order": {"agree": 1, "disagree": 0}}, "all methods": {"on_each_member's_sign": {"agree": 2, "disagree": 0}, "on_each_pair's_order": {"agree": 1, "disagree": 0}}, "r²SCAN+rVV10 against rev-vdW-DF2": {"on_each_member's_sign": {"agree": 2, "disagree": 0}, "on_each_pair's_order": {"agree": 1, "disagree": 0}, "mean_difference": 0.84, "mean_absolute_difference_as_percent_of_the_mean_size": 16.6, "mean_absolute_difference_in_changes_between_members_as_percent_of_their_mean_size": 8.2}, "optB88-vdW against rev-vdW-DF2": {"on_each_member's_sign": {"agree": 2, "disagree": 0}, "on_each_pair's_order": {"agree": 1, "disagree": 0}, "mean_difference": -0.06, "mean_absolute_difference_as_percent_of_the_mean_size": 2.2, "mean_absolute_difference_in_changes_between_members_as_percent_of_their_mean_size": 15.1}, "RPBE against rev-vdW-DF2": {"on_each_member's_sign": {"agree": 2, "disagree": 0}, "on_each_pair's_order": {"agree": 1, "disagree": 0}, "mean_difference": 2.1, "mean_absolute_difference_as_percent_of_the_mean_size": 41.3, "mean_absolute_difference_in_changes_between_members_as_percent_of_their_mean_size": 37.7}}}]}